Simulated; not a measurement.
{"formula": "In2GeF6", "space_group": "Fm-3m", "property": "refractive index and optical absorption", "method": {"name": "r²SCAN by independent particles, moved to HSE06's gap, without excitons, local fields, phonons or spin–orbit coupling", "program": "dft", "known_error": "In our tests on 54 crystals with direct gaps over 1.2 eV, it missed the refractive index measured below the gap by 3% on average, while Abbe numbers were about a quarter too high, and absorption near the edge was often only half the measured."}, "notes": ["The onsets rest on HSE06's gap, which is too narrow in such halides, and leave out excitons, which lower a real edge and so take back part of that error. In our tests on five, that gap lay from 1.5 eV under the measured edge of absorption to 0.3 above it.", "The remaining notes are on the crystal's structure and ground state.", "The gap of a halide in r²SCAN is typically 25 to 35% too narrow, by our tests."], "caution": "The crystal's structure or ground state is in some doubt; see the notes after the results.", "structure": {"cell": {"a": 8.518}, "sites": [["In", "8c", 0.25, 0.25, 0.25], ["Ge", "4a", 0, 0, 0], ["F", "24e", 0.2122, 0, 0]], "relaxed_in": "r²SCAN", "starting_structure": "a calculated one from the Alexandria database"}, "values": {"refractive_index_at_long_wavelengths": 1.75, "electronic_permittivity": 3.05, "refractive_index_at_589_nm": 1.8, "abbe_number": 20, "onset_of_direct_absorption_at_1_per_μm_eV": 4.62, "onset_above_band_gap_eV": 0.12, "onset_of_direct_absorption_at_10_per_μm_eV": 4.69, "direct_absorption_at_589_nm_per_μm": 0, "efficiency_of_an_ideal_solar_cell_0.5_μm_thick_by_direct_absorption_percent": 0.0}, "ground_state": {"method": "r²SCAN", "program": "dft", "energy_above_hull_meV_per_atom": 171, "magnetic_order": "none"}, "notes_on_the_results": {"notes": ["Every transition is moved up by 0.62 eV, which makes the least direct gap 4.50 eV, as in HSE06. That is also its band gap.", "The transition across r²SCAN's least direct gap, at X, is forbidden or nearly so: its Kane energy 2|p|²/m is under 0.01 eV. The first transition at that point whose mean Kane energy is 1 eV or more lies 0.14 eV higher.", "Up to 11 eV, the mean ε₂, smoothed by 0.1 eV, has peaks of 5.0 at 5.8 eV and 2.8 at 7.8 eV.", "The remaining notes are on the crystal's structure and ground state.", "Another structure of this formula, one built by analogy with a form of Tl₂GeF₆, in space group P-3m1, lies 8 meV per atom below the crystal."]}, "run_times": {"this_property": ["HSE06 single point with band energies, 2 runs (9 atoms, 3×3×3 k-mesh): 5 s (bands at 1 k-point) and 6 s (bands at 3 k-points) on 16 vCPUs (AMD EPYC).", "r²SCAN single point with independent-particle optics (9 atoms, 5×5×5 k-mesh, 73 bands, k·p interpolation between the k-points): 13 s on 4 vCPUs (AMD EPYC).", "r²SCAN single point with independent-particle optics (9 atoms, 5×5×5 k-mesh, 1 k-point for the optics, 18 empty bands): 5 s on 4 vCPUs (AMD EPYC).", "Together these used 4.1 vCPU-minutes."]}}